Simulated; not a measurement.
{"formula": "CsAg(SeO4)2", "space_group": "C2/m", "property": "electric field gradients and quadrupole couplings", "method": {"name": "r²SCAN", "program": "dft", "known_error": "In our tests on 74 crystals, 83 quadrupole couplings of various elements lay typically 10% from the measured ones, and within 25% four times in five, though small ones can be far off."}, "notes": ["The gradients are for atoms at rest. Vzz is the tensor's principal value of largest size. A coupling is the size of eQVzz/h, for the isotope's tabulated quadrupole moment Q (Stone, IAEA, INDC(NDS)-0833, 2021). A site's number counts its element's sites in the structure's order.", "The remaining notes are on the crystal's structure and ground state.", "In our tests on oxides and fluorides of Cu or Ag that is beyond divalent, the gap in r²SCAN was typically 45 to 65% narrower than HSE06's, which may itself be too wide."], "caution": "Some of these results are doubtful; see the notes after them.", "values": {"sites": {"Cs": {"Vzz_1e21_V_per_m2": 9.95, "asymmetry": 0.07, "isotope": "133Cs", "quadrupole_coupling_size_MHz": 0.826, "highest_NQR_line_MHz": 0.177}, "Ag": {"Vzz_1e21_V_per_m2": -9.73, "asymmetry": 0.1}, "Se": {"Vzz_1e21_V_per_m2": -9.56, "asymmetry": 0.54}, "O1": {"Vzz_1e21_V_per_m2": 18.4, "asymmetry": 0.04, "Vzz_axis": "towards a neighbouring Se", "isotope": "17O", "quadrupole_coupling_size_MHz": 11.4, "highest_NQR_line_MHz": 3.41}, "O2": {"Vzz_1e21_V_per_m2": 17.9, "asymmetry": 0.09, "Vzz_axis": "towards a neighbouring Se", "isotope": "17O", "quadrupole_coupling_size_MHz": 11.1, "highest_NQR_line_MHz": 3.31}, "O3": {"Vzz_1e21_V_per_m2": 16.1, "asymmetry": 0.97, "isotope": "17O", "quadrupole_coupling_size_MHz": 9.99, "highest_NQR_line_MHz": 2.66}}}, "structure": {"cell": {"a": 10.613, "b": 5.347, "c": 7.909, "beta": 115.18}, "sites": [["Cs", "2a", 0, 0, 0], ["Ag", "2d", 0, 0.5, 0.5], ["Se", "4i", 0.1965, 0, 0.645], ["O", "4i", 0.1792, 0, 0.4327], ["O", "4i", 0.3524, 0, 0.8101], ["O", "8j", 0.114, 0.2468, 0.6916]], "relaxed_in": "r²SCAN", "starting_structure": "a calculated one, made by putting other elements into a structure from the Materials Project or the Crystallography Open Database and relaxing it with the learned potential PET-OMat"}, "ground_state": {"method": "r²SCAN", "program": "dft", "energy_above_hull_meV_per_atom": 31, "magnetic_order": "none"}, "notes_on_the_results": {"notes": ["By Löwdin's projections, O1's p orbital along the axis of Vzz holds 1.33 electrons, and the two across it 1.79 each on average; O2's p orbital along the axis of Vzz holds 1.33 electrons, and the two across it 1.77 each on average; O3's p orbital along the axis of Vzz holds 1.37 electrons, and the two across it 1.76 each on average. These counts move charge from anions to cations, so they compare only between sites with like neighbours, and to about 0.03 electron. In our tests such counts followed large changes of a gradient, but not always those of about 10%.", "Where the asymmetry is near 1, Vzz's sign and axis say little."]}, "run_times": {"this_property": ["r²SCAN single point with electric field gradients (12 atoms, 192 k-points): 20 s on 4 vCPUs (Intel Xeon).", "r²SCAN single point (12 atoms, 192 k-points): 33 s on 4 vCPUs (Intel Xeon).", "Together these used 3.5 vCPU-minutes."]}}